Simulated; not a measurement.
{"material": "amorphous SiO₂/largely crystalline HfO₂ with an oxide layer of 75% Ga and 25% Te", "family": "dipole layers between amorphous silica and largely crystalline hafnia", "design": {"dopant": "Te", "codopant": "Ga", "share": 75}, "added_cations_1e14_per_cm2": {"Ga": 5.44, "Te": 1.81}, "method": "Learned potentials made this structure. NEP89 quenched the two films, and PET-MAD relaxed them, and then, with every mass set to 25 u, melted the middle of the stack at 5000 K, held it at 3200 K for 4.5 ps, cooled it to 1400 K in 9 ps and then to 100 K, and relaxed it. r²SCAN at 500 eV (PAW, Γ point, dipole correction) then relaxed it for up to 12 steps, towards 0.12 eV/Å. Atoms tagged 0 stayed where the potentials put them, and those tagged 2 moved as one body. The undoped stacks' and crystalline oxides' values were calculated beforehand in the DFT code, with the same PAW files. A threshold shift is the vacuum step of a blank, which is the same stack with a layer of HfO₂, less this stack's.", "check_against_measurements": "This method missed its check: for six elements, differences between mean shifts were 0.32 V off, where 0.25 was allowed and predicting no change gives 0.44. That supports a large change's direction, and not its size. The other quantities are unchecked. No measured shift was compared for Ga. No measured shift was compared for Te.", "limits": "There is no silicon channel, gate metal or fixed charge, and the layer was put at the interface by hand. The potentials have no explicit long-range electrostatics. PET-MAD's energies favour large dipoles more than r²SCAN's do, so it probably exaggerates differences between layers. The slab's free faces can set its gap. The melt's height is fixed by an assumed volume for each oxide, which the added thickness mostly repeats.", "note": "This is one small glass. Its step scatters from glass to glass by 0.6 to 1.2 V, depending on the layer, so only the mean of many is a prediction. A state's shares are as the DFT code divides it among the atoms, and another division would give other shares.", "zero_of_the_shifts": "The blank only adds HfO₂ to HfO₂, which should shift nothing, yet its vacuum step lies 0.26 ± 0.05 V from that of the stack with no layer, for an unknown cause. So the zero of these shifts is unsure by about that much, and those from the blank were mostly more negative than the measured ones. This layer's mean shift is negative from the blank and positive from the stack with no layer, so the calculation doesn't show which way it moves a threshold.", "threshold_shift_of_all_cells_V": {"mean": -0.071, "standard_error": 0.067, "cells": 128, "mean_from_the_stack_with_no_layer": 0.193}, "r2SCAN": {"vacuum_step_hafnia_less_silica_eV": -1.051, "slab_gap_eV": 3.333, "highest_filled_state_shares": {"O": 0.95, "Si": 0.0, "Hf": 0.05, "Ga": 0.0, "Te": 0.0}, "lowest_empty_state_shares": {"O": 0.45, "Si": 0.01, "Hf": 0.05, "Ga": 0.05, "Te": 0.43}, "threshold_shift_V": -0.473, "largest_force_left_eV_per_angstrom": 0.11, "dopants": {"Ga": {"effective_coordination_number": 4.2, "oxygen_bond_angstrom": 1.883, "share_of_its_oxygens_on_Si": 0.43, "share_of_its_oxygens_on_Hf": 0.65}, "Te": {"effective_coordination_number": 3.36, "oxygen_bond_angstrom": 1.943, "share_of_its_oxygens_on_Si": 0.43, "share_of_its_oxygens_on_Hf": 0.57}}, "Si_O_Si_bridges": 39, "oxygens_on_one_Si": 18, "O_O_bonds": 0}, "structure_from_the_learned_potentials": {"cell_angstrom": [10.5, 10.5, 29.0], "elements": "O Si Si O O O Si O O O O Si O Si Si O Si Si O O O Si Si O O O O O O O O O Si O O O Si Si O O O Si O O O O Si O Si O Si O O O O Si O O Si Si O O Si Si O O Si O Si O O O Hf O O Hf O O Hf O O O Hf Hf Hf O O Hf O O Hf O O Hf O O O Hf O O O O O O Hf Hf O O O O O O O O O O O Hf Hf O O O O O O Hf Hf O O Hf O O Hf Hf Hf O O O O Hf O Hf Hf Hf Ga O O O O O O Ga O O Te Ga Ga Ga O O O O Te O Ga", "tags": "110111100111101011111011101101111001010000000011000001100111110010010000122122112221122122111222111111122111211212221221112122122211222221111221111111111111111111111", "positions_angstrom": [[1.586, 2.674, 9.753], [1.773, 8.235, 9.473], [0.545, 3.571, 8.877], [3.37, 3.392, 11.643], [10.122, 4.255, 9.988], [8.771, 4.322, 12.17], [5.345, 0.466, 12.183], [4.433, 6.752, 5.29], [5.133, 9.379, 5.786], [9.559, 0.764, 10.599], [4.852, 5.493, 9.516], [9.791, 7.216, 10.942], [9.062, 9.02, 14.69], [8.955, 9.348, 6.927], [5.497, 10.234, 16.743], [5.259, 4.156, 5.346], [2.998, 3.646, 15.39], [9.083, 7.634, 13.82], [1.754, 9.055, 12.944], [5.304, 0.878, 10.564], [9.079, 7.974, 12.196], [8.358, 6.497, 8.18], [2.581, 9.927, 11.88], [5.127, 1.71, 13.155], [2.046, 1.008, 11.806], [4.256, 7.725, 7.728], [8.796, 6.649, 9.768], [0.166, 6.027, 11.671], [6.817, 6.023, 8.104], [6.756, 10.256, 12.599], [0.017, 6.904, 14.21], [9.341, 1.75, 13.689], [6.249, 0.52, 9.317], [9.848, 2.943, 7.903], [9.446, 10.3, 8.141], [4.132, 9.915, 12.35], [4.066, 5.213, 5.724], [2.051, 2.549, 11.324], [5.896, 3.523, 7.757], [5.955, 1.586, 5.831], [10.474, 4.151, 5.614], [6.244, 3.152, 6.211], [1.408, 8.662, 7.964], [2.59, 8.597, 5.723], [10.284, 9.016, 6.001], [8.441, 7.936, 7.501], [7.398, 3.6, 11.558], [7.849, 6.6, 14.058], [6.064, 0.06, 6.445], [7.864, 3.404, 6.024], [1.165, 8.214, 6.431], [2.559, 4.74, 5.277], [1.379, 4.453, 7.78], [7.49, 1.558, 8.909], [0.803, 3.379, 12.22], [1.242, 4.994, 6.228], [0.971, 6.608, 6.26], [2.565, 6.787, 9.388], [10.285, 4.49, 11.554], [8.61, 0.422, 9.347], [7.369, 9.864, 9.758], [6.955, 4.132, 10.113], [9.262, 3.897, 6.688], [3.867, 6.323, 8.517], [2.573, 9.328, 10.35], [5.434, 0.229, 7.944], [4.122, 8.143, 6.129], [0.344, 8.152, 10.216], [6.134, 4.733, 8.818], [9.126, 5.378, 7.33], [7.634, 10.082, 6.288], [3.843, 5.244, 7.323], [1.437, 8.54, 14.896], [5.459, 7.682, 21.907], [5.458, 10.405, 21.713], [10.236, 2.213, 18.288], [8.958, 7.681, 21.905], [7.21, 5.196, 23.668], [0.08, 7.582, 18.503], [9.26, 0.353, 17.747], [8.961, 10.405, 21.714], [0.208, 2.755, 23.718], [8.958, 3.903, 23.295], [7.553, 4.709, 17.832], [0.18, 5.786, 16.031], [3.708, 5.196, 23.668], [8.956, 2.431, 21.905], [0.285, 2.765, 14.57], [3.708, 8.004, 23.72], [7.208, 2.754, 23.723], [8.772, 10.097, 19.625], [0.16, 1.082, 19.977], [3.615, 3.861, 19.84], [8.96, 9.152, 23.297], [0.209, 8.004, 23.72], [0.209, 10.446, 23.67], [0.053, 9.078, 19.875], [1.921, 5.08, 19.585], [5.423, 0.844, 17.991], [8.674, 8.457, 18.027], [6.76, 4.564, 15.716], [6.849, 6.052, 19.345], [7.014, 8.87, 19.838], [0.207, 5.196, 23.668], [1.959, 3.902, 23.295], [3.382, 7.648, 17.925], [3.686, 9.087, 19.583], [0.204, 7.744, 16.437], [7.208, 10.445, 23.67], [7.06, 6.806, 16.748], [3.751, 6.402, 19.784], [8.96, 5.156, 21.711], [1.18, 10.345, 15.482], [1.959, 10.404, 21.713], [5.459, 5.156, 21.712], [5.459, 2.431, 21.908], [3.788, 1.094, 20.1], [5.459, 3.902, 23.295], [7.208, 6.567, 22.194], [3.003, 7.886, 15.889], [7.592, 2.025, 11.685], [0.371, 6.347, 20.075], [1.959, 2.43, 21.905], [3.562, 3.28, 16.827], [3.709, 2.755, 23.721], [3.708, 1.316, 22.196], [4.112, 2.454, 18.537], [7.209, 8.004, 23.722], [1.958, 5.156, 21.712], [1.959, 9.152, 23.296], [8.572, 3.198, 18.383], [1.733, 8.798, 18.144], [0.208, 6.566, 22.194], [5.459, 9.152, 23.297], [0.207, 1.316, 22.195], [1.958, 7.682, 21.904], [3.708, 10.446, 23.671], [7.212, 0.892, 20.107], [5.829, 3.76, 18.571], [1.932, 10.245, 19.558], [0.129, 2.297, 16.367], [7.208, 1.316, 22.196], [3.708, 6.567, 22.194], [5.432, 10.164, 19.705], [5.147, 5.072, 19.76], [9.524, 4.382, 14.848], [4.574, 6.0, 17.171], [4.125, 4.322, 14.442], [1.618, 4.518, 15.3], [6.448, 4.181, 12.792], [5.347, 8.799, 17.677], [8.669, 9.626, 16.429], [2.374, 1.084, 17.978], [2.392, 2.22, 14.791], [5.618, 6.206, 15.641], [2.559, 0.786, 16.134], [6.949, 7.704, 18.391], [4.649, 3.4, 12.945], [9.412, 5.691, 17.552], [4.221, 0.051, 15.84], [6.935, 10.136, 16.079], [1.038, 3.567, 18.839], [8.601, 0.473, 12.417], [1.738, 6.2, 17.84], [7.866, 4.773, 14.111]]}, "structure_after_r2SCAN": {"cell_angstrom": [10.5, 10.5, 29.0], "elements": "O Si Si O O O Si O O O O Si O Si Si O Si Si O O O Si Si O O O O O O O O O Si O O O Si Si O O O Si O O O O Si O Si O Si O O O O Si O O Si Si O O Si Si O O Si O Si O O O Hf O O Hf O O Hf O O O Hf Hf Hf O O Hf O O Hf O O Hf O O O Hf O O O O O O Hf Hf O O O O O O O O O O O Hf Hf O O O O O O Hf Hf O O Hf O O Hf Hf Hf O O O O Hf O Hf Hf Hf Ga O O O O O O Ga O O Te Ga Ga Ga O O O O Te O Ga", "tags": "110111100111101011111011101101111001010000000011000001100111110010010000122122112221122122111222111111122111211212221221112122122211222221111221111111111111111111111", "positions_angstrom": [[1.527, 2.632, 9.737], [1.76, 8.228, 9.469], [0.545, 3.571, 8.877], [3.261, 3.429, 11.563], [10.15, 4.361, 9.925], [8.707, 4.29, 12.106], [5.238, 0.509, 12.169], [4.433, 6.752, 5.29], [5.133, 9.379, 5.786], [9.526, 0.963, 10.551], [4.85, 5.494, 9.514], [9.734, 7.242, 10.92], [8.648, 9.136, 14.511], [8.955, 9.348, 6.927], [5.015, 10.416, 16.528], [5.259, 4.156, 5.346], [2.609, 3.824, 15.174], [8.74, 7.73, 13.681], [1.598, 9.07, 12.83], [5.241, 0.88, 10.536], [8.899, 8.029, 12.066], [8.358, 6.497, 8.18], [2.5, 9.947, 11.837], [4.975, 1.768, 13.12], [1.971, 1.018, 11.786], [4.256, 7.725, 7.728], [8.769, 6.646, 9.754], [0.064, 6.06, 11.707], [6.817, 6.023, 8.104], [6.634, 10.305, 12.628], [-0.343, 7.007, 14.108], [9.03, 1.752, 13.651], [6.237, 0.554, 9.315], [9.848, 2.943, 7.903], [9.446, 10.3, 8.141], [4.038, 9.94, 12.347], [4.066, 5.213, 5.724], [1.957, 2.55, 11.31], [5.896, 3.523, 7.757], [5.955, 1.586, 5.831], [10.474, 4.151, 5.614], [6.244, 3.152, 6.211], [1.408, 8.662, 7.964], [2.59, 8.597, 5.723], [10.284, 9.016, 6.001], [8.441, 7.936, 7.501], [7.326, 3.6, 11.539], [7.496, 6.713, 13.879], [6.064, 0.06, 6.445], [7.864, 3.404, 6.024], [1.165, 8.214, 6.431], [2.559, 4.74, 5.277], [1.379, 4.453, 7.78], [7.455, 1.59, 8.83], [0.687, 3.389, 12.168], [1.242, 4.994, 6.228], [0.971, 6.608, 6.26], [2.561, 6.787, 9.387], [10.2, 4.529, 11.497], [8.619, 0.515, 9.31], [7.394, 9.957, 9.81], [6.954, 4.141, 10.088], [9.262, 3.897, 6.688], [3.867, 6.323, 8.517], [2.552, 9.349, 10.311], [5.434, 0.229, 7.944], [4.122, 8.143, 6.129], [0.33, 8.138, 10.21], [6.134, 4.733, 8.818], [9.126, 5.378, 7.33], [7.634, 10.082, 6.288], [3.843, 5.244, 7.323], [1.063, 8.666, 14.738], [4.928, 7.904, 21.684], [4.927, 10.627, 21.491], [9.733, 2.386, 18.045], [8.428, 7.903, 21.683], [6.68, 5.417, 23.446], [-0.439, 7.8, 18.32], [8.762, 0.545, 17.511], [8.43, 10.627, 21.491], [-0.323, 2.977, 23.496], [8.428, 4.124, 23.072], [7.07, 4.936, 17.662], [-0.19, 5.944, 15.957], [3.177, 5.418, 23.446], [8.426, 2.653, 21.683], [-0.085, 2.915, 14.418], [3.177, 8.226, 23.498], [6.677, 2.976, 23.501], [8.254, 10.313, 19.412], [-0.354, 1.307, 19.745], [3.092, 4.068, 19.604], [8.429, 9.374, 23.074], [-0.322, 8.226, 23.497], [-0.321, 10.668, 23.448], [-0.471, 9.306, 19.678], [1.396, 5.262, 19.383], [4.945, 1.039, 17.76], [8.173, 8.666, 17.83], [6.291, 4.776, 15.603], [6.334, 6.288, 19.168], [6.512, 9.087, 19.635], [-0.323, 5.418, 23.446], [1.428, 4.124, 23.072], [2.905, 7.845, 17.789], [3.189, 9.294, 19.399], [-0.227, 7.922, 16.274], [6.678, 10.666, 23.448], [6.554, 7.063, 16.53], [3.233, 6.607, 19.593], [8.43, 5.377, 21.488], [0.771, 10.486, 15.224], [1.429, 10.626, 21.491], [4.928, 5.378, 21.49], [4.928, 2.653, 21.685], [3.291, 1.307, 19.883], [4.928, 4.124, 23.073], [6.677, 6.789, 21.972], [2.602, 8.028, 15.749], [7.425, 2.019, 11.621], [-0.138, 6.555, 19.863], [1.428, 2.652, 21.683], [3.116, 3.483, 16.638], [3.178, 2.977, 23.499], [3.178, 1.537, 21.974], [3.663, 2.657, 18.331], [6.678, 8.226, 23.5], [1.427, 5.378, 21.489], [1.428, 9.374, 23.073], [8.069, 3.372, 18.026], [1.246, 8.975, 17.982], [-0.323, 6.788, 21.972], [4.929, 9.374, 23.074], [-0.324, 1.538, 21.973], [1.427, 7.904, 21.681], [3.178, 10.668, 23.449], [6.695, 1.113, 19.874], [5.364, 3.96, 18.426], [1.433, 10.456, 19.347], [-0.116, 2.388, 16.201], [6.677, 1.538, 21.974], [3.177, 6.789, 21.972], [4.932, 10.376, 19.49], [4.632, 5.278, 19.556], [9.124, 4.482, 14.831], [4.123, 6.175, 17.021], [3.81, 4.454, 14.276], [1.244, 4.711, 15.085], [6.318, 4.198, 12.727], [4.846, 9.003, 17.495], [8.186, 9.794, 16.211], [1.932, 1.253, 17.765], [2.03, 2.394, 14.57], [5.121, 6.403, 15.478], [2.096, 0.974, 15.92], [6.45, 7.918, 18.193], [4.497, 3.454, 12.891], [8.916, 5.933, 17.384], [3.747, 0.212, 15.618], [6.455, 10.288, 15.874], [0.462, 3.811, 18.593], [8.458, 0.485, 12.326], [1.257, 6.37, 17.639], [7.501, 4.912, 14.097]]}, "run_times": ["melt and quench of 2 cells with the learned potential PET-MAD, 64 runs (165 atoms): 2,039 to 6,008 s each on 4 vCPUs (AMD EPYC, Intel Xeon).", "r²SCAN relaxation, 128 runs (165 atoms): 120 to 684 s each on 16 vCPUs (AMD EPYC, Intel Xeon).", "HSE06 single point, 4 runs (165 atoms): 611 to 783 s each on 16 vCPUs (AMD EPYC)."]}